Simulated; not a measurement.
{"subject": "Diffusion of one Ti adatom on Ni(111) under 3% of biaxial compression", "series": ["Adatoms on Ni(111) under 3% of biaxial compression, in which the adatom changes", "Ti adatoms on Ni(111), under strain, in which the biaxial strain changes"], "substrate": "The cell has Ni₆₄ and one adatom, in 9.75 × 9.75 Å at 60°, and is 22.0 Å high. It was cut from the fcc crystal (a = 3.554 Å in RPBE), with close-packed rows along x, and its lowest 32 atoms are held. In RPBE the slab's moments of over 0.3 μB are all parallel. The clean slab was relaxed in each semilocal method, also from one random shake, which found nothing lower by over 0.02 eV. No other reconstruction was tried, whatever the real face does.", "method": {"RPBE": "Plane-wave PAW in the DFT code, with a cutoff of 420 eV (the middle of a smooth one), 3 × 3 k-points centred on Γ, Gaussian smearing of 0.15 eV extrapolated to zero, and a dipole correction. Spin is collinear, with a free moment. Each site and saddle is converged to 0.03 eV/Å on DFT's own forces, and each saddle's DFT curvature along its path is negative or nearly zero, unless a doubt says otherwise. Forces had an SCF tolerance of 1e-6 eV an atom, which is looser than the default. Each energy had the default, and the program's search for lower electronic states. In a magnetic slab that search keeps the order of the slab's moments.", "r²SCAN+rVV10": "Converged in the same way at its own lattice constant (-2.5%), with a cutoff of 510 eV. Its points began at RPBE's, and it had no search of its own for other sites or paths.", "search": "The learned potential PET-OMat-S v1.0.0, corrected to this case's 10 RPBE points, proposed the structures. From 6 unlike places it found 2 sites and traced 2 paths between sites, and 4 exchanges with one surface atom, of which DFT followed the lowest if it came within about 0.6 eV of the hops. Every energy here is DFT's, but which sites a saddle joins, and the stability of each point in other directions, rest on that corrected potential. An exchange that DFT didn't follow can still end far below the adatom's lowest site.", "left_out": "The energies have no zero-point or thermal part, and no spin–orbit coupling. The cell is neutral, and the surface has no defects but those named."}, "known_errors": ["No measurement on a strained, capped, alloyed or partly covered metal was compared. Against 87 measured barriers on flat faces, mostly of metals, r²SCAN+rVV10's median error is 26% (0.08 eV), more often too high than too low, which misses our mark of 20%. Between cases that share an adatom or a substrate and differ by over 0.1 eV, it has the right order in 169 of 186 pairs, with a mean error of 47% of the mean difference. The measurements have errors too, and those of different laboratories sometimes differ severalfold. On the 67 that all three have, the median errors are 25% in r²SCAN+rVV10, 26% in PBEsol and 19% in RPBE.", "Against 26 measured adsorption energies of metal atoms, nearly all on metals, r²SCAN+rVV10's median error is 26% (0.53 eV; always guessing the measured median gives 15%), and it binds too strongly in 21. That misses our mark of 10%.", "A harder search from other starts, begun on another potential, was made for 24 random cases of this sort. It changed none of 31 barriers by over 0.03 eV, and 2 more had a value in only one of the searches. Rearranged structures are only met by chance, and it met one over 0.1 eV below the usual search's lowest in 1 of those cases. In one its lowest site was 1.6 eV (20%) higher.", "In 15 random cases on flat metals, two more layers with a finer k-mesh and more vacuum changed barriers by a mean of 0.01 eV (2% of their mean size) and at most 0.03 eV, and adsorption energies by a mean of 0.04 eV (1% or less of their mean size) and at most 0.14 eV. In 1 case the larger cell gave no barrier. In one more the two cells' lowest sites were unlike structures, 2.8 eV apart.", "In 11 random cases on flat metals, a wider cell changed barriers by a mean of 0.01 eV (3% of their mean size) and at most 0.07 eV, and adsorption energies by a mean of 0.04 eV (1% of their mean size) and at most 0.11 eV. In one more the two cells' lowest sites were unlike structures, 1.1 eV apart."], "meanings": "An adsorption energy is from the clean slab and the free atom, and is negative where the atom binds. A barrier for hopping is the highest saddle on the lowest route that was found from the adatom's lowest site to a copy of it, less that site's energy. A structure counts as rearranged, and not as a site, if an atom of the slab has left its place, or if the adatom lies over 2 Å below where it would touch the slab from above (by covalent radii).", "energies_eV": {"barrier for hopping, in the easiest direction": {"RPBE": 0.09, "r²SCAN+rVV10": 0.077}, "adsorption energy": {"RPBE": -4.895, "r²SCAN+rVV10": -4.85}}, "rates_per_second": {"about": "At 25, 100, 250 and 400 °C, for crossing one copy of that saddle from the site that its barrier counts from, by transition-state theory with no tunnelling or recrossing. Every method takes RPBE's prefactors, which treat the adatom alone, on a held slab, as a quantum harmonic oscillator. The prefactors haven't been checked against measurements, and an error of 0.1 eV in a barrier changes a rate 49-fold at 25 °C and 5.6-fold at 400 °C.", "hopping, in the easiest direction": {"prefactor": "2.8e12, 2.8e12, 2.8e12, 2.8e12 (from vibrations of 3.4, 3.5 and 8.5 THz at the site, and 4.3 and 8.3 THz across the saddle)", "RPBE": "8.5e10, 1.7e11, 3.8e11, 6.0e11", "r²SCAN+rVV10": "1.4e11, 2.6e11, 5.1e11, 7.4e11"}}, "routes_in_RPBE": {"barrier for hopping, in the easiest direction": "Routes of this height span the whole plane. On the corrected potential one of them has 2 moves, of 1.4 and 1.4 Å, and advances by (-2.4, 0.0) Å."}, "sites_and_saddles_in_RPBE": {"lowest site": {"place": "an hcp hollow (above an atom of the second layer)", "nearest_neighbours_A": "3 Ni at 2.22", "height_over_the_clean_slab's_outermost_atom_A": 1.67, "most_displaced_atom_of_the_slab": "Ni, by 0.05 Å", "adatom's_Bader_charge_e": 1.07, "adatom's_Hirshfeld_moment_muB_along_the_top_layer's": -0.39, "change_in_the_work_function_eV": -1.25, "atoms_around_the_adatom_A": "Ti 0.00 0.00 0.00; Ni 0.00 -1.46 -1.67; Ni 1.26 0.73 -1.67; Ni -1.27 0.73 -1.67; Ni 2.43 -1.40 -1.63; Ni 0.00 2.81 -1.63; Ni -2.44 -1.40 -1.63; Ni 0.00 0.00 -3.77; Ni 3.66 0.70 -1.66; Ni 1.22 -3.53 -1.66; Ni 2.44 2.83 -1.66; Ni -1.23 -3.53 -1.66; Ni -2.45 2.83 -1.66; Ni -3.67 0.70 -1.66"}, "saddle of the hop": {"energy_over_the_lowest_site_eV": 0.09, "place": "a bridge", "nearest_neighbours_A": "2 Ni at 2.17, 1 Ni at 2.48", "height_over_the_clean_slab's_outermost_atom_A": 1.69, "most_displaced_atom_of_the_slab": "Ni, by 0.14 Å", "adatom's_Bader_charge_e": 1.07, "adatom's_Hirshfeld_moment_muB_along_the_top_layer's": -0.49, "change_in_the_work_function_eV": -1.23, "adatom's_rough_share_of_the_motion_along_the_path": 0.94, "atoms_around_the_adatom_A": "Ti 0.00 0.00 0.00; Ni 0.52 1.19 -1.74; Ni -0.78 -1.05 -1.73; Ni 1.67 -0.97 -1.55; Ni -1.93 1.11 -1.57; Ni 2.93 1.13 -1.66; Ni 0.48 -3.11 -1.66; Ni -0.74 3.25 -1.67; Ni -3.19 -0.99 -1.67; Ni -0.75 0.43 -3.78; Ni 1.70 3.26 -1.68; Ni -1.97 -3.11 -1.68; Ni 1.70 0.42 -3.76; Ni 0.48 -1.68 -3.76"}, "other site 1": {"energy_over_the_lowest_site_eV": 0.062, "place": "an fcc hollow (above no atom of the second layer)", "nearest_neighbours_A": "3 Ni at 2.22", "height_over_the_clean_slab's_outermost_atom_A": 1.71, "most_displaced_atom_of_the_slab": "Ni, by 0.05 Å", "adatom's_Bader_charge_e": 1.07, "adatom's_Hirshfeld_moment_muB_along_the_top_layer's": -0.46, "change_in_the_work_function_eV": -1.26, "atoms_around_the_adatom_A": "Ti 0.00 0.00 0.00; Ni -1.25 -0.73 -1.68; Ni 0.01 1.45 -1.69; Ni 1.26 -0.73 -1.68; Ni -2.43 1.41 -1.66; Ni 0.01 -2.82 -1.66; Ni 2.45 1.41 -1.66; Ni -1.21 0.70 -3.78; Ni 0.01 -1.41 -3.78; Ni 1.22 0.70 -3.78; Ni -3.66 -0.71 -1.70; Ni -1.21 3.52 -1.70; Ni 1.22 3.52 -1.70; Ni -2.44 -2.82 -1.70; Ni 2.45 -2.82 -1.70; Ni 3.67 -0.71 -1.70"}}, "clean_surface": {"work_function_eV": {"RPBE": 4.99, "r²SCAN+rVV10": 5.09}, "top_layer's_d_band_centre_from_the_Fermi_level_eV": {"RPBE": {"Ni": -1.49}}, "largest_Hirshfeld_moment_of_an_atom_muB": {"RPBE": 0.68, "r²SCAN+rVV10": 0.79}}, "free_atom": {"moment_muB": {"RPBE": 3.7, "r²SCAN+rVV10": 4.0}, "note": "Each is that method's lowest state, while the real atom has 2 unpaired electrons (by ASE's table)."}, "run_times": ["r²SCAN+rVV10 relaxation of a bulk metal in the DFT code (1 atoms): 9 s on 8 vCPUs (AMD EPYC).", "r²SCAN+rVV10 relaxation of a clean slab (64 atoms): 324 s on 16 vCPUs (AMD EPYC).", "RPBE relaxation of a bulk metal in the DFT code (1 atoms): 8 s on 8 vCPUs (AMD EPYC).", "RPBE relaxation of a clean slab, 2 runs (64 atoms): 49 to 892 s each on 16 vCPUs (Intel Xeon 6975P-C).", "search for sites and paths on the learned potential PET-OMat-S v1.0.0 (65 atoms): 250 s on 8 vCPUs (AMD EPYC).", "RPBE single points that steer the search in the DFT code, 3 runs (65 atoms): 13 to 21 s each on one H100.", "search for sites and paths on the learned potential PET-OMat-S v1.0.0, corrected to the DFT points so far, 3 runs (65 atoms): 58 to 216 s each on 8 vCPUs (AMD EPYC, Intel Xeon).", "RPBE points that settle a minimum, and its search for lower states, in the DFT code, 2 runs (65 atoms): 28 to 30 s each on one H100.", "RPBE points that settle a saddle, and its search for lower states, in the DFT code (65 atoms): 40 s on one H100.", "RPBE single point of a clean slab, with the search for lower states, in the DFT code (64 atoms): 245 s on 16 vCPUs (AMD EPYC 9755).", "RPBE states of a free atom in the DFT code (1 atoms): 65 s on 8 vCPUs (AMD EPYC).", "RPBE single points for the adatom's vibrations in the DFT code, 2 runs (65 atoms): 26 to 33 s each on one H100.", "r²SCAN+rVV10 single point of a clean slab, with the search for lower states, in the DFT code (64 atoms): 583 s on 16 vCPUs (AMD EPYC 9755).", "r²SCAN+rVV10 states of a free atom in the DFT code (1 atoms): 75 s on 8 vCPUs (AMD EPYC).", "r²SCAN+rVV10 points that settle a minimum, and its search for lower states, in the DFT code, 2 runs (65 atoms): 41 to 47 s each on one H100.", "r²SCAN+rVV10 points that settle a saddle, and its search for lower states, in the DFT code (65 atoms): 95 s on one H100."]}